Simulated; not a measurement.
{"series": "XPS lines: Interstitial H, in a stack of amorphous HfO₂ and amorphous SiO₂ between TiN(001) electrodes with 1.7 more O per nm², by its depth", "what_changes": "its depth. The atom with the hole differs too, as each member says", "about": "These values are gathered from the members' own records, and the series may have further members that aren't given here. A pair of members is compared in the methods that have both. The methods disagree on it if two put it in opposite orders, each by more than any stated margin, and it's otherwise too close to tell if one is within that margin. Signs are counted likewise. A percentage is null where the mean size is within the margin. Agreement between methods doesn't show that they're right.", "quantities": [{"quantity": "the change that the defect makes in an atom's N 1s binding energy, in eV", "methods_and_checks": ["XPS binding energies by ΔSCF in VASP 6.6.1, with plane waves to 420 eV and PAW potentials, in the meta-GGA r²SCAN, the meta-GGA LAK and the GGA PBEsol, each self-consistent. A binding energy is the total energy with one core electron taken from one atom, less the ground state's, with the atoms held. The valence electrons relax about the hole. The hole is spherical and has no spin, and the other core electrons are frozen, so there are no multiplets, spin–orbit splittings, satellites or widths. The structures were relaxed beforehand in our DFT code's r²SCAN. The runs have the one k-point (¼, ¼, 0), 0.2 eV of Gaussian smearing and no spin. The electron goes to the Fermi level, so the cell stays neutral. The hole's periodic images are removed by this study's own model of a Gaussian charge between grounded plates, with the oxide's calculated optical permittivity. The metal's electrons screen the hole, partly on its own atom, whose gain is counted in the bands within about 1 eV of the Fermi level. Holes are made only in the metal and within about 5.5 Å of it, since in so small a cell a further one and its images can pull the oxide's conduction band down to the Fermi level. The defect has the lowest form that a search found near its site, from starts that were built by rule or proposed by learned potentials. It's named as it was built, and its bonds show what it became. Only a few of the added and near atoms have a hole. Most near ones were picked for a bond to an added atom or for the largest change of their potential in our DFT code, so they aren't typical. The Fermi level sets its charge. Its own images are removed by that model too, with the static permittivity and a charge that is fitted to the far atoms' levels. Each binding energy is calculated as a difference from the same line in a gas, and put on an absolute scale by the measured N 1s at 405.56 eV in NH₃ (as given in Huang, J. Chem. Theory Comput., 20, 7990, 2024). A shift uses no measured value. Against measurements, this study's HSE06 values (r²SCAN's at metals) were off on average by 0.32 eV (28.4%) in 55 shifts of atoms at interfaces or defects (with the right sign in 50 of the 51 of 0.3 eV or more), 0.33 eV (12.1%) in 16 shifts between layers (with the right sign in 16 of the 16 of 0.3 eV or more) and 0.42 eV (42% of a typical shift of 1 eV) in 38 lines counted from another element's or from a metal's Fermi level. Our marks are 25% with nine right signs in ten for each of the first two groups, and 0.5 eV for the third. By those, the first misses. Without GeO₂'s values, whose miss led us to change Ge's PAW file, the first group was 0.29 eV (26.6%) off, and the first misses. 49 more measured values have no calculated one. A measured peak's assignment to a bonding is itself often inferred, and some were measured on another shell, as Ga's and Ge's 3d. As a test of the frozen core, HSE06's shifts between gas molecules were set against all-electron ΔSCF in PySCF: N 1s was, on average over 5 shifts, 0.07 eV (2%) off. Each value is one atom's, in one small model, and atoms of one bonding differ by a few tenths of an eV in a glass. The core is frozen but for the hole."], "members": [{"member": "interstitial H, 3.2 Å into the electrode from the electrode's outer plane at interface 1: N80, 3.5 Å from the defect's centre, with bonds to six Ti", "r²SCAN": -0.07, "LAK": -0.07, "PBEsol": -0.06}, {"member": "interstitial H, 1.0 Å outside the electrode's outer plane at interface 1: N114, bonded to the added H, with bonds to five Ti and one H", "r²SCAN": 0.82, "LAK": 0.9, "PBEsol": 0.68}], "agreement": {"margin": 0.1, "all methods": {"on_each_member's_sign": {"agree": 1, "disagree": 0, "too_close_to_tell": 1}, "on_each_pair's_order": {"agree": 1, "disagree": 0}}, "LAK against r²SCAN": {"on_each_member's_sign": {"agree": 1, "disagree": 0, "too_close_to_tell": 1}, "on_each_pair's_order": {"agree": 1, "disagree": 0}, "mean_difference": 0.04, "mean_absolute_difference_as_percent_of_the_mean_size": 9.0, "mean_absolute_difference_in_changes_between_members_as_percent_of_their_mean_size": 9.0}, "PBEsol against r²SCAN": {"on_each_member's_sign": {"agree": 1, "disagree": 0, "too_close_to_tell": 1}, "on_each_pair's_order": {"agree": 1, "disagree": 0}, "mean_difference": -0.065, "mean_absolute_difference_as_percent_of_the_mean_size": 16.9, "mean_absolute_difference_in_changes_between_members_as_percent_of_their_mean_size": 16.9}}}, {"quantity": "the change that the defect makes in an atom's Ti 2p binding energy, in eV", "methods_and_checks": ["XPS binding energies by ΔSCF in VASP 6.6.1, with plane waves to 420 eV and PAW potentials, in the meta-GGA r²SCAN, the meta-GGA LAK and the GGA PBEsol, each self-consistent. A binding energy is the total energy with one core electron taken from one atom, less the ground state's, with the atoms held. The valence electrons relax about the hole. The hole is spherical and has no spin, and the other core electrons are frozen, so there are no multiplets, spin–orbit splittings, satellites or widths. The structures were relaxed beforehand in our DFT code's r²SCAN. The runs have the one k-point (¼, ¼, 0), 0.2 eV of Gaussian smearing and no spin. The electron goes to the Fermi level, so the cell stays neutral. The hole's periodic images are removed by this study's own model of a Gaussian charge between grounded plates, with the oxide's calculated optical permittivity. The metal's electrons screen the hole, partly on its own atom, whose gain is counted in the bands within about 1 eV of the Fermi level. Holes are made only in the metal and within about 5.5 Å of it, since in so small a cell a further one and its images can pull the oxide's conduction band down to the Fermi level. The defect has the lowest form that a search found near its site, from starts that were built by rule or proposed by learned potentials. It's named as it was built, and its bonds show what it became. Only a few of the added and near atoms have a hole. Most near ones were picked for a bond to an added atom or for the largest change of their potential in our DFT code, so they aren't typical. The Fermi level sets its charge. Its own images are removed by that model too, with the static permittivity and a charge that is fitted to the far atoms' levels. Each binding energy is calculated as a difference from the same line in a gas, and put on an absolute scale by the measured Ti 2p₃/₂ at 465.4 eV in TiCl₄ (as given in Kahk, Faraday Discuss., 236, 364, 2022). A shift uses no measured value. Against measurements, this study's HSE06 values (r²SCAN's at metals) were off on average by 0.32 eV (28.4%) in 55 shifts of atoms at interfaces or defects (with the right sign in 50 of the 51 of 0.3 eV or more), 0.33 eV (12.1%) in 16 shifts between layers (with the right sign in 16 of the 16 of 0.3 eV or more) and 0.42 eV (42% of a typical shift of 1 eV) in 38 lines counted from another element's or from a metal's Fermi level. Our marks are 25% with nine right signs in ten for each of the first two groups, and 0.5 eV for the third. By those, the first misses. Without GeO₂'s values, whose miss led us to change Ge's PAW file, the first group was 0.29 eV (26.6%) off, and the first misses. 49 more measured values have no calculated one. A measured peak's assignment to a bonding is itself often inferred, and some were measured on another shell, as Ga's and Ge's 3d. As a test of the frozen core, HSE06's shifts between gas molecules were set against all-electron ΔSCF in PySCF: Ti 2p was, in one shift, 0.29 eV (7%) too large. Each value is one atom's, in one small model, and atoms of one bonding differ by a few tenths of an eV in a glass. The core is frozen but for the hole."], "members": [{"member": "interstitial H, 3.2 Å into the electrode from the electrode's outer plane at interface 1: Ti65, bonded to the added H, with bonds to six N and one H", "r²SCAN": -0.04, "LAK": -0.03, "PBEsol": -0.04}, {"member": "interstitial H, 1.0 Å outside the electrode's outer plane at interface 1: Ti96, 3.1 Å from the defect's centre, with bonds to six N", "r²SCAN": 0.08, "LAK": 0.06, "PBEsol": 0.1}], "agreement": {"margin": 0.1, "all methods": {"on_each_member's_sign": {"agree": 0, "disagree": 0, "too_close_to_tell": 2}, "on_each_pair's_order": {"agree": 0, "disagree": 0, "too_close_to_tell": 1}}, "LAK against r²SCAN": {"on_each_member's_sign": {"agree": 0, "disagree": 0, "too_close_to_tell": 2}, "on_each_pair's_order": {"agree": 0, "disagree": 0, "too_close_to_tell": 1}, "mean_difference": -0.005, "mean_absolute_difference_as_percent_of_the_mean_size": null, "mean_absolute_difference_in_changes_between_members_as_percent_of_their_mean_size": 25.0}, "PBEsol against r²SCAN": {"on_each_member's_sign": {"agree": 0, "disagree": 0, "too_close_to_tell": 2}, "on_each_pair's_order": {"agree": 1, "disagree": 0}, "mean_difference": 0.01, "mean_absolute_difference_as_percent_of_the_mean_size": null, "mean_absolute_difference_in_changes_between_members_as_percent_of_their_mean_size": 16.7}}}, {"quantity": "the change that the defect makes in an atom's O 1s binding energy, in eV", "methods_and_checks": ["XPS binding energies by ΔSCF in VASP 6.6.1, with plane waves to 420 eV and PAW potentials, in the meta-GGA r²SCAN, the meta-GGA LAK and the GGA PBEsol, each self-consistent. A binding energy is the total energy with one core electron taken from one atom, less the ground state's, with the atoms held. The valence electrons relax about the hole. The hole is spherical and has no spin, and the other core electrons are frozen, so there are no multiplets, spin–orbit splittings, satellites or widths. The structures were relaxed beforehand in our DFT code's r²SCAN. The runs have the one k-point (¼, ¼, 0), 0.2 eV of Gaussian smearing and no spin. The electron goes to the Fermi level, so the cell stays neutral. The hole's periodic images are removed by this study's own model of a Gaussian charge between grounded plates, with the oxide's calculated optical permittivity. The metal's electrons screen the hole, partly on its own atom, whose gain is counted in the bands within about 1 eV of the Fermi level. Holes are made only in the metal and within about 5.5 Å of it, since in so small a cell a further one and its images can pull the oxide's conduction band down to the Fermi level. The defect has the lowest form that a search found near its site, from starts that were built by rule or proposed by learned potentials. It's named as it was built, and its bonds show what it became. Only a few of the added and near atoms have a hole. Most near ones were picked for a bond to an added atom or for the largest change of their potential in our DFT code, so they aren't typical. The Fermi level sets its charge. Its own images are removed by that model too, with the static permittivity and a charge that is fitted to the far atoms' levels. Each binding energy is calculated as a difference from the same line in a gas, and put on an absolute scale by the measured O 1s at 539.9 eV in H₂O (as given in Huang, J. Chem. Theory Comput., 20, 7990, 2024). A shift uses no measured value. Against measurements, this study's HSE06 values (r²SCAN's at metals) were off on average by 0.32 eV (28.4%) in 55 shifts of atoms at interfaces or defects (with the right sign in 50 of the 51 of 0.3 eV or more), 0.33 eV (12.1%) in 16 shifts between layers (with the right sign in 16 of the 16 of 0.3 eV or more) and 0.42 eV (42% of a typical shift of 1 eV) in 38 lines counted from another element's or from a metal's Fermi level. Our marks are 25% with nine right signs in ten for each of the first two groups, and 0.5 eV for the third. By those, the first misses. Without GeO₂'s values, whose miss led us to change Ge's PAW file, the first group was 0.29 eV (26.6%) off, and the first misses. 49 more measured values have no calculated one. A measured peak's assignment to a bonding is itself often inferred, and some were measured on another shell, as Ga's and Ge's 3d. Of the shifts in the first two groups, O's 12 were 0.50 eV (32.1%) off. As a test of the frozen core, HSE06's shifts between gas molecules were set against all-electron ΔSCF in PySCF: O 1s was, on average over 15 shifts, 0.02 eV (1%) off. Each value is one atom's, in one small model, and atoms of one bonding differ by a few tenths of an eV in a glass. The core is frozen but for the hole."], "members": [{"member": "interstitial H, 4.0 Å into the amorphous HfO₂ from the electrode's outer plane at interface 1: O206, 3.3 Å from the defect's centre, with bonds to three Hf and one Ti", "note": "With the defect, 7 bonds beyond the defect's own atoms have formed or broken, so the changes include a rearrangement of the stack.", "r²SCAN": -0.35, "LAK": -0.35, "PBEsol": -0.32}, {"member": "interstitial H, 2.3 Å into the amorphous SiO₂ from the electrode's outer plane at interface 2: O307, bonded to the added H, with bonds to one H, one Si and one Ti", "r²SCAN": 2.62, "LAK": 2.74, "PBEsol": 2.45}], "agreement": {"margin": 0.1, "all methods": {"on_each_member's_sign": {"agree": 2, "disagree": 0}, "on_each_pair's_order": {"agree": 1, "disagree": 0}}, "LAK against r²SCAN": {"on_each_member's_sign": {"agree": 2, "disagree": 0}, "on_each_pair's_order": {"agree": 1, "disagree": 0}, "mean_difference": 0.06, "mean_absolute_difference_as_percent_of_the_mean_size": 4.0, "mean_absolute_difference_in_changes_between_members_as_percent_of_their_mean_size": 4.0}, "PBEsol against r²SCAN": {"on_each_member's_sign": {"agree": 2, "disagree": 0}, "on_each_pair's_order": {"agree": 1, "disagree": 0}, "mean_difference": -0.07, "mean_absolute_difference_as_percent_of_the_mean_size": 6.7, "mean_absolute_difference_in_changes_between_members_as_percent_of_their_mean_size": 6.7}}}]}